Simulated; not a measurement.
{"formula": "ScZr4Zn5", "space_group": "P4/mmm", "property": "electric field gradients and quadrupole couplings", "method": {"name": "r²SCAN", "program": "dft", "known_error": "In our tests on 74 crystals, 83 quadrupole couplings of various elements lay typically 10% from the measured ones, and within 25% four times in five, though small ones can be far off."}, "notes": ["The gradients are for atoms at rest. Vzz is the tensor's principal value of largest size. A coupling is the size of eQVzz/h, for the isotope's tabulated quadrupole moment Q (Stone, IAEA, INDC(NDS)-0833, 2021). A site's number counts its element's sites in the structure's order."], "caution": "Some of these results are doubtful; see the notes after them.", "values": {"sites": {"Sc": {"Vzz_1e21_V_per_m2": -1.16, "asymmetry": 0.0, "Vzz_axis": "along c", "isotope": "45Sc", "quadrupole_coupling_size_MHz": 6.16, "highest_NQR_line_MHz": 1.32}, "Zr1": {"Vzz_1e21_V_per_m2": 0.83, "asymmetry": 0.0, "isotope": "91Zr", "quadrupole_coupling_size_MHz": 3.51, "highest_NQR_line_MHz": 1.05}, "Zr2": {"Vzz_1e21_V_per_m2": -0.03}, "Zn1": {"Vzz_1e21_V_per_m2": -0.09, "asymmetry": 0.0, "isotope": "67Zn", "quadrupole_coupling_size_MHz": 0.272, "highest_NQR_line_MHz": 0.081}, "Zn2": {"Vzz_1e21_V_per_m2": -0.3, "asymmetry": 0.0, "isotope": "67Zn", "quadrupole_coupling_size_MHz": 0.87, "highest_NQR_line_MHz": 0.261}, "Zn3": {"Vzz_1e21_V_per_m2": 0.05, "asymmetry": 0.0, "isotope": "67Zn", "quadrupole_coupling_size_MHz": 0.135, "highest_NQR_line_MHz": 0.041}}}, "structure": {"cell": {"a": 3.315, "c": 16.698}, "sites": [["Sc", "1a", 0, 0, 0], ["Zr", "2g", 0, 0, 0.2], ["Zr", "2g", 0, 0, 0.4001], ["Zn", "1d", 0.5, 0.5, 0.5], ["Zn", "2h", 0.5, 0.5, 0.0979], ["Zn", "2h", 0.5, 0.5, 0.3003]], "relaxed_in": "r²SCAN", "starting_structure": "a calculated one from the Alexandria database"}, "ground_state": {"method": "r²SCAN", "program": "dft", "energy_above_hull_meV_per_atom": 5, "magnetic_order": "none"}, "notes_on_the_results": {"notes": ["At Zr1, Zr2, Zn1, Zn2 and Zn3, a coarser mesh of k-points may change the gradient by up to a quarter, or by 0.04 × 10²¹ V/m² where it is small.", "At Zr2 the asymmetry comes out as 0.00, and 91Zr's coupling and highest NQR line as 0.138 and 0.041 MHz. Only Vzz is given as a value, and it shows only that the gradient is near zero, since in a metal so small a one may be mostly the k-mesh's noise."]}, "run_times": {"this_property": ["r²SCAN single point with electric field gradients (10 atoms, 2,166 k-points): 17 s on 16 vCPUs (AMD EPYC).", "r²SCAN single point with electric field gradients (10 atoms, 1,024 k-points): 32 s on 4 vCPUs (AMD EPYC).", "Together these used 6.7 vCPU-minutes."]}}